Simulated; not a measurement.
{"formula": "LaSnF7", "space_group": "P2_1/c", "property": "spin–orbit splittings at the band edges", "method": {"name": "r²SCAN with spin–orbit coupling", "program": "dft", "known_error": "In our tests on 11 semiconductors with no atom heavier than tellurium, r²SCAN's split-off energies were typically 5% under the measured ones (in Carrier and Wei, arXiv:cond-mat/0403409), while its gaps are usually too narrow, and its spin splittings have had only one test against measurement (Sakano et al., arXiv:1205.3005)."}, "notes": ["The bands, and so the gap, were made self-consistent with spin–orbit coupling, with no atom moved.", "The crystal has an inversion, which with time reversal keeps every level twofold, so no band's spins are split.", "The remaining notes are on the crystal's structure and ground state.", "The gap of a halide in r²SCAN is typically 25 to 35% too narrow, by our tests."], "values": {"r²SCAN_gap_without_the_coupling_eV": 6.45, "r²SCAN_gap_with_the_coupling_eV": 6.45, "valence_top_at": "Γ", "conduction_bottom_at": "Γ", "valence_spin_splitting_meV": 0, "valence_spin_splitting_coefficient_α_eV_Å": 0, "conduction_spin_splitting_meV": 0, "conduction_spin_splitting_coefficient_α_eV_Å": 0}, "structure": {"cell": {"a": 9.32, "b": 5.746, "c": 12.536, "beta": 118.23}, "sites": [["La", "4e", 0.1889, 0.2409, 0.2645], ["Sn", "4e", 0.2734, 0.7446, 0.0424], ["F", "4e", 0.0342, 0.7387, 0.9484], ["F", "4e", 0.037, 0.6008, 0.7313], ["F", "4e", 0.2592, 0.5523, 0.1678], ["F", "4e", 0.2697, 0.0219, 0.1335], ["F", "4e", 0.2833, 0.0414, 0.4585], ["F", "4e", 0.2878, 0.5571, 0.4196], ["F", "4e", 0.4876, 0.2344, 0.363]], "relaxed_in": "r²SCAN", "starting_structure": "a calculated one from the Materials Project"}, "ground_state": {"method": "r²SCAN", "program": "dft", "energy_above_hull_meV_per_atom": 0, "magnetic_order": "none"}, "notes_on_the_results": {"notes": ["Without the coupling, neither edge is a threefold level that lies clear of the other bands, so no split-off energy is given."]}, "run_times": {"this_property": ["r²SCAN+SOC single point with band energies (36 atoms, 18 k-points, with a search for the band edges over many further k-points): 35 s on 16 vCPUs (AMD EPYC)."]}}